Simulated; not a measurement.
{"formula": "CsFeF4", "space_group": "P4/nmm", "property": "band gap and magnetic moments under pressure", "method": {"name": "r²SCAN+U (U = 2.5 eV on Fe), from cells of slightly less and more volume with the shape and atoms relaxed, at 0 K", "program": "dft", "known_error": "In our tests of r²SCAN on nine mostly stiff crystals without moments, the gap's dE/d ln V was on average 1.0 eV from the measured one and its dE/dP 7 meV per GPa, though a soft crystal's error per GPa can be many times that, and those tests say nothing of a magnet's slopes."}, "notes": ["The remaining notes are on the crystal's structure and ground state.", "In our tests on five chlorides and bromides, the gap in r²SCAN with a U was up to 1.5 eV too narrow. We have tested no fluoride, whose gap may be several eV too narrow.", "r²SCAN+U can choose the wrong magnetic order, or give one to a crystal that really has none."], "caution": "Some of these results are doubtful; see the notes after them.", "structure": {"origin_choice": 2, "cell": {"a": 7.827, "c": 6.523}, "sites": [["Cs", "2a", 0.75, 0.25, 0], ["Cs", "2c", 0.25, 0.25, 0.0533], ["Fe", "4e", 0, 0, 0.5], ["F", "8i", 0.25, 0.5024, 0.4567], ["F", "8j", 0.0274, 0.0274, 0.7842]], "relaxed_in": "r²SCAN+U (U = 2.5 eV on Fe)", "starting_structure": "a calculated one from the Materials Project"}, "values": {"gap_slope_with_pressure_meV_per_GPa": -15.4, "gap_slope_with_log_volume_eV": 0.69, "least_direct_gap_slope_with_log_volume_eV": 0.69, "log_moment_slope_with_log_volume": 0.01, "hydrostatic_bulk_modulus_GPa": 45.1}, "ground_state": {"method": "r²SCAN+U", "program": "dft", "energy_above_hull_meV_per_atom": 0, "band_gap_eV": 3.57, "magnetic_order": "antiferromagnetic"}, "notes_on_the_results": {"notes": ["With 2% less and more volume (steps of 0.02 in ln V), and the shape and atoms relaxed, in the same magnetic order, the pressure changes by +0.96 and −0.84 GPa, which is a bulk modulus of 45.1 GPa. Each 1% of volume changes a by 0.25% and c by 0.51%.", "The r²SCAN+U gap changes by −14 meV when squeezed and by +14 meV when stretched, so dE/d ln V is 0.69 eV and dE/dP is −15.4 meV per GPa.", "The least direct gap changes by −14 meV when squeezed and by +14 meV when stretched, so its dE/d ln V is 0.69 eV and its dE/dP is −15.4 meV per GPa.", "The integral of the spin density's size, which is 0.79 μB per atom, changes by −0.02% when squeezed and by +0.01% when stretched, so d ln m/d ln V is 0.01.", "Its elastic constants didn't settle whether the structure is mechanically stable, and these results are for it with its symmetry kept.", "A slope of under 1 eV in the volume is within the method's error, so even its sign is unsure."]}, "run_times": {"this_property": ["r²SCAN+U relaxation in a fixed cell, 5 runs (48 atoms, 75 k-points, spin-polarised): from 39 s (2 steps) to 75 s (5 steps) on 16 vCPUs (AMD EPYC), summing to 4.7 min.", "r²SCAN+U single point with band energies, 3 runs (48 atoms, 75 k-points, bands at 22 k-points, spin-polarised): 46 to 52 s each on 16 vCPUs (AMD EPYC), summing to 2.4 min.", "Together these used 1.9 vCPU-hours."]}}